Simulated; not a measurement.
{"formula": "MgZn3Se4", "space_group": "I-42m", "property": "Bader charges", "method": {"name": "r²SCAN, with Bader's analysis of the density", "program": "our DFT code", "known_error": "In our tests on over 100 crystals, our DFT code's and VASP's mean charges of an element differed by 0.01 e in the median, and by about 0.3 e at most, in perchlorates, where our DFT code's match a calculation with all the electrons."}, "notes": ["A Bader charge is not an oxidation state: in a salt it's usually smaller, and in an alloy it also counts how the atoms share the space.", "Our own script averages the atoms' charges, and gives any maximum of the density on a bond between two like atoms of a non-metal or metalloid to those atoms.", "The remaining notes are on the crystal's structure and ground state.", "The gap in r²SCAN is typically 20 to 30% too narrow, by our tests."], "structure": {"cell": {"a": 5.739, "c": 11.464}, "sites": [["Mg", "2a", 0, 0, 0], ["Zn", "2b", 0, 0, 0.5], ["Zn", "4d", 0, 0.5, 0.25], ["Se", "8i", 0.2422, 0.2422, 0.3718]], "relaxed_in": "r²SCAN", "starting_structure": "a calculated one from the Alexandria database"}, "values": {"mean_charges_e": {"Mg": 1.64, "Zn": 0.84, "Se": -1.04}, "mean_basin_volumes_Å3": {"Mg": 6.8, "Zn": 14.8, "Se": 34.4}}, "ground_state": {"method": "r²SCAN", "program": "our DFT code", "energy_above_hull_meV_per_atom": 11, "magnetic_order": "none"}, "run_times": {"this_property": ["Our DFT code, r²SCAN single point with Bader charges (8 atoms, 200 k-points): 9 s on 4 vCPUs (AMD EPYC)."]}}